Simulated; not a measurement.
{"formula": "MnIn2Se3S", "space_group": "P1", "property": "lattice thermal conductivity", "of": {"temperature_K": 300}, "method": {"name": "the phonons' Boltzmann equation with three-phonon, four-phonon and isotope scattering but none by spins, and wave-like tunnelling between branches, on forces from r²SCAN+rVV10", "program": "The DFT code, phono3py 4.13 and FourPhonon 1.3, with our own scripts for the force constants", "known_error": "In our test of r²SCAN near 300 K on 44 crystals that are bonded in three dimensions, it lay typically 13% above single crystals' measured values and 50% above polycrystals', and one in ten was off by a factor of 2. None of those was a metal or a magnet, or held hydrogen."}, "notes": ["Se and S are ordered here on sites with like surroundings, over which a real sample may mix them at random. The conductivity is the ordered model's. Scattering by disorder is left out, so the disordered alloy's may be several times lower, above all where it mixes unlike masses.", "The conductivity is a mean over directions, for the perfect lattice as it is at 0 K, whether or not that survives to this temperature.", "The force constants were fitted to the forces in 142 randomly displaced supercells, with Born charges found by perturbation theory with PBEsol+U, on the crystal as relaxed in that, with a U of 3.9 eV on Mn.", "The forces are those of the antiferromagnetic state that was calculated, at 0 K. Heat that the spins carry is left out, and so is their scattering of phonons. That scattering would lower the lattice's part, above all where the spins are disordered. In our test at 300 K, MnF₂, MnO and MnTe, and NiO and Fe₂O₃ with a U, came out at 0.7 to 1.4 times their measured conductivities, but Cr₂O₃ at 3.4 times.", "The strongest bonds set the cubic forces' share, which says little of a loosely held atom.", "The carriers' medians are weighted by the heat that each mode carries, and that of the free path needn't be the product of the other two. These medians follow whichever modes still carry the heat, so more scattering can raise them.", "Branches are counted from the lowest at each wavevector.", "The phonons' mesh has 1,521 wavevectors, and a listed mode's share of the heat is that of all its equivalent wavevectors together. The modes nearest Γ also stand for the longer waves that the mesh misses, so their shares, and those of the lowest frequencies, depend on the mesh.", "Tunnelling between branches is in the conductivity, and is left out of the shares of the heat and of the medians.", "The grains' walls are taken to scatter every phonon. The values by axis within one grain include tunnelling.", "An element's sites are numbered in the order in which the structure lists them.", "The heat capacity and the diffusivity too are the vibrations' alone.", "Wavevectors q are in the reciprocal axes of the conventional cell.", "The remaining notes are on the crystal's structure and ground state.", "Without a U, the gap in r²SCAN+rVV10 of a compound with moments on an open d shell can be several times too narrow.", "r²SCAN+rVV10 can choose the wrong magnetic order, or give one to a crystal that really has none."], "structure": {"cell": {"a": 5.716, "b": 5.747, "c": 6.998, "alpha": 65.81, "beta": 66.05, "gamma": 89.72}, "sites": [["Mn", "1a", 0, 0, 0], ["In", "1a", 0.2412, 0.7553, 0.5105], ["In", "1a", 0.4861, 0.5055, 0.0067], ["Se", "1a", 0.0746, 0.1372, 0.2755], ["Se", "1a", 0.6351, 0.6019, 0.2749], ["Se", "1a", 0.8556, 0.3611, 0.7379], ["S", "1a", 0.3727, 0.8924, 0.7531]], "relaxed_in": "r²SCAN+rVV10", "starting_structure": "a calculated one from the Open Quantum Materials Database"}, "values": {"conductivity_W_per_m_K": 4.3, "conductivity_by_axis_W_per_m_K": {"a": 3.8, "b": 3.8, "c": 4.9}, "principal_conductivities_W_per_m_K": [3.6, 4.0, 5.4], "isotopically_pure_conductivity_W_per_m_K": 4.4, "conductivity_in_100_nm_grains_W_per_m_K": 2.4, "conductivity_by_axis_within_one_100_nm_grain_W_per_m_K": {"a": 2.1, "b": 2.2, "c": 2.7}, "frequency_below_which_heat_is_carried_in_100_nm_grains_cm-1": {"50%": 39, "90%": 71}, "percent_of_heat_by_the_lowest_three_branches_in_100_nm_grains": 83, "lattice_thermal_diffusivity_mm2_per_s": 3.0, "isochoric_heat_capacity_MJ_per_m3_K": 1.46, "heat_carriers": {"median_free_path_nm": 75, "median_speed_km_per_s": 1.8, "median_lifetime_ps": 36, "percent_of_heat_capacity_that_carries_half_the_heat": 1.2}, "frequency_below_which_heat_is_carried_cm-1": {"50%": 31, "90%": 57}, "percent_of_heat_by_frequency_cm-1": {"0 to 10": 5, "10 to 20": 18, "20 to 30": 22, "30 to 40": 24, "40 to 50": 16, "50 to 60": 6, "60 to 70": 3, "70 to 80": 2, "over 80": 4}, "percent_of_heat_by_branch": {"1": 32, "2": 32, "3": 26, "4": 2, "5": 2, "6": 1, "7 to 21": 5}, "modes_that_carry_the_most_heat": [{"branch": 3, "at": "q = (1/13, 0, 0)", "equivalent_wavevectors": 2, "frequency_cm-1": 16, "speed_km_per_s": 3.3, "lifetime_ps": 140, "percent_of_heat": 1.8}, {"branch": 1, "at": "q = (1/13, 0, 0)", "equivalent_wavevectors": 2, "frequency_cm-1": 8, "speed_km_per_s": 2.3, "lifetime_ps": 260, "percent_of_heat": 1.6}, {"branch": 3, "at": "q = (0, 1/13, 0)", "equivalent_wavevectors": 2, "frequency_cm-1": 16, "speed_km_per_s": 3.2, "lifetime_ps": 130, "percent_of_heat": 1.6}, {"branch": 1, "at": "q = (0, 1/13, 0)", "equivalent_wavevectors": 2, "frequency_cm-1": 8, "speed_km_per_s": 2.2, "lifetime_ps": 260, "percent_of_heat": 1.4}, {"branch": 3, "at": "q = (0, 1/13, 1/9)", "equivalent_wavevectors": 2, "frequency_cm-1": 22, "speed_km_per_s": 3.5, "lifetime_ps": 68, "percent_of_heat": 1.1}, {"branch": 3, "at": "q = (1/13, 0, 1/9)", "equivalent_wavevectors": 2, "frequency_cm-1": 23, "speed_km_per_s": 3.5, "lifetime_ps": 64, "percent_of_heat": 1.0}, {"branch": 3, "at": "q = (0, 0, 1/9)", "equivalent_wavevectors": 2, "frequency_cm-1": 21, "speed_km_per_s": 3.2, "lifetime_ps": 80, "percent_of_heat": 1.0}, {"branch": 2, "at": "q = (0, 1/13, 0)", "equivalent_wavevectors": 2, "frequency_cm-1": 11, "speed_km_per_s": 2.4, "lifetime_ps": 150, "percent_of_heat": 1.0}], "heat_capacity_weighted_anharmonic_linewidth_percent_of_frequency": 1.4, "cubic_forces_at_classical_thermal_displacements_percent_of_harmonic": 20, "four_phonon_percent_of_heat_carrying_phonons_scattering": 11, "tunnelling_percent_of_conductivity": 1}, "ground_state": {"method": "r²SCAN+rVV10", "program": "dft", "energy_above_hull_meV_per_atom": 24, "magnetic_order": "antiferromagnetic"}, "notes_on_the_results": {"notes": ["The direction of the lowest principal value lies 40° from a.", "The conductivity would be 13% higher without four-phonon scattering, and unchanged in the relaxation-time approximation.", "Our own correction for the longest sound waves, which phono3py's mesh samples poorly, gives 10% of the conductivity.", "By the fitted force constants, the lowest optical mode at Γ is 66 cm⁻¹, with 46% of its kinetic energy on Se (18% on Se2 and 16% on Se1), 38% on In (22% on In2 and 16% on In1) and 13% on Mn; and the lowest mode of the waves that double the cell, at q = (1/2, 1/2, 1/2), is 31 cm⁻¹, with 49% of its kinetic energy on In (31% on In1 and 18% on In2) and 42% on Se (17% on Se1 and 17% on Se2). Under 40 cm⁻¹ the fit can be off by tens of cm⁻¹, and can hide a weak instability. A mode can be low because its atoms are heavy, so these shares needn't show which atom is held most loosely.", "A separate calculation of its harmonic spectrum, by frozen waves, found no imaginary mode at its own wavevectors."]}, "run_times": {"this_property": ["Drawing of randomly displaced supercells: 1 s on 4 vCPUs (Intel Xeon).", "r²SCAN+rVV10 single point, 146 runs (spin-polarised): from 13 s (42 atoms, 6 k-points) to 1.8 min (70 atoms, 12 k-points) on 16 vCPUs, summing to 1.7 h.", "PBEsol+U single point (14 atoms, 30 k-points, spin-polarised): 23 s on 4 vCPUs (AMD EPYC).", "PBEsol+U single point (14 atoms, 120 k-points, spin-polarised): 23 s on 16 vCPUs (AMD EPYC).", "PBEsol+U relaxation (14 atoms, 30 k-points, spin-polarised, 5 steps): 17 s on 16 vCPUs (AMD EPYC).", "PBEsol+U single point with band energies, 3 runs (14 atoms, 120 k-points, spin-polarised): from 23 s (bands at 14 k-points) to 53 s (bands at 15 k-points) on 16 vCPUs, summing to 2.1 min.", "PBEsol+U DFPT permittivity and Born charges with their ground state (14 atoms, 72 k-points, 140-point k-mesh for the density and further k-points of its own for the field's response, spin-polarised): 3.7 min on 16 vCPUs (AMD EPYC).", "phono3py and FourPhonon, phonon Boltzmann transport with three-phonon scattering and randomly sampled four-phonon processes, after a fit of force constants to given forces (7 atoms, 1,521 three-phonon q-points): 13 min on 16 vCPUs (AMD EPYC).", "Together these used 32 vCPU-hours."]}}